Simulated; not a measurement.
{"formula": "Mn2Ni3Pt2", "space_group": "C2/m", "property": "magnetic ground state among collinear orders", "method": {"name": "r²SCAN", "program": "dft", "known_error": "On metals of V to Ni other than oxides and halides in our tests, it told rightly whether a magnet has a net moment or is an antiferromagnet in 82 of 96, made strong magnets' net moments 14% too large on average, and gave moments to 13 of 22 that have no magnetic order. Its competing phases and elements may have used any of our builds. Put on one zero, their energies agreed within 0.13 meV per atom in nine of ten, but about one magnetic run in fifty ended in another state."}, "notes": ["The moments are spins alone, and a site's is that within a sphere whose radius is about 0.4 of its atom's shortest bond.", "A label such as Ni1 counts that element's sites, in the structure's order.", "The values with spin–orbit coupling rest on a further run, with no atom moved and the spins started along c. All the others leave it out.", "Plain r²SCAN's moments in the antiferromagnetic metals that we tested were about right where the measured ones are large, but 1 to 2 μB too high where those are about 2 μB or less. Plain r²SCAN also gives moments, small or large, to many metals that have no magnetic order."], "caution": "Some of these results are doubtful; see the notes after them.", "values": {"magnetic_order": "antiferromagnetic", "kind_of_order_is_decided_in_this_method": true, "net_moment_μB_per_formula_unit": 0.0, "site_moments_μB": {"Mn": [3.79, -3.79], "Ni1": [0.56, -0.56], "Ni2": [0.55, -0.55], "Pt": [0.08, -0.08]}, "with_spin_orbit": {"sizes_of_spin_moments_μB": {"Mn": 3.78, "Ni": 0.53}}, "without_it_on_the_same_k_points": {"sizes_of_spin_moments_μB": {"Mn": 3.79, "Ni": 0.54}}, "list_of_orders": [{"order": "the ground state's order (spins opposed in all of the Mn–Mn pairs at 2.81 Å, none at 3.56 Å and all at 4.49 Å)", "energy_meV_per_magnetic_atom": -1.8}, {"order": "parallel spins", "energy_meV_per_magnetic_atom": 0}, {"order": "spins opposed in all of the Mn–Mn pairs at 2.81 Å, none at 3.56 Å and none at 4.49 Å", "energy_meV_per_magnetic_atom": 3.6}, {"order": "spins opposed in none of the Mn–Mn pairs at 2.81 Å, half at 3.56 Å and half at 4.49 Å", "energy_meV_per_magnetic_atom": 7.5}]}, "structure": {"cell": {"a": 8.312, "b": 3.697, "c": 5.936, "beta": 98.2}, "sites": [["Mn", "4i", 0.2921, 0, 0.8493], ["Ni", "2a", 0, 0, 0], ["Ni", "4i", 0.1381, 0, 0.4304], ["Pt", "4i", 0.4232, 0, 0.281]], "relaxed_in": "r²SCAN", "starting_structure": "a calculated one from the Alexandria database"}, "ground_state": {"method": "r²SCAN", "program": "dft", "energy_above_hull_meV_per_atom": 103}, "notes_on_the_results": {"notes": ["By their coarse meshes of k-points, the list's energies can be several meV off.", "Spins are parallel out to 2.60 Å, and opposed in all of the Mn–Ni2 pairs at 2.63 Å and in none of the Ni1–Ni2 pairs at 2.65 Å.", "This is the lowest state found from 14 collinear starts. The list's distances and energies, per Mn or Ni atom, are from rougher runs with fewer k-points, on the structure relaxed from parallel spins. With the two compared states relaxed and with the full k-points, this state lies 10.6 meV per Mn or Ni atom below parallel spins. The list leaves out further states, from +22 up."]}}